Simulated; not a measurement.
{"formula": "Mg(BF4)2", "space_group": "C2/m", "property": "lattice thermal conductivity", "of": {"temperature_K": 300}, "method": {"name": "the phonons' Boltzmann equation with three-phonon, four-phonon and isotope scattering, and wave-like tunnelling between branches, on forces from r²SCAN+rVV10", "program": "The DFT code, phono3py 4.13 and FourPhonon 1.3, with our own scripts for the force constants", "known_error": "In our tests near 300 K, some in PBEsol, crystals that were too anharmonic for this method or had imaginary modes came out at 0.3 to 4 times the measured value."}, "notes": ["The crystal is taken as perfectly ordered, and any mixing of its elements on one kind of site, as in a solid solution, would usually lower the conductivity, and greatly if their masses differ widely.", "An element's sites are numbered in the order in which the structure lists them.", "Wavevectors q are in the reciprocal axes of the conventional cell.", "The remaining notes are on the crystal's structure and ground state.", "The gap of a halide in r²SCAN+rVV10 is typically 25 to 35% too narrow, by our tests."], "caution": "Some of these results are doubtful; see the notes after them.", "values": {"conductivity_W_per_m_K": null}, "structure": {"cell": {"a": 8.75, "b": 5.094, "c": 5.433, "beta": 89.83}, "sites": [["Mg", "2a", 0, 0, 0], ["B", "4i", 0.3407, 0, 0.2979], ["F", "4i", 0.2017, 0, 0.1639], ["F", "4i", 0.3171, 0, 0.543], ["F", "8j", 0.0748, 0.2758, 0.777]], "relaxed_in": "r²SCAN+rVV10", "starting_structure": "a calculated one, made by putting other elements into a structure from the Materials Project or the Crystallography Open Database and relaxing it with the learned potential PET-OMat"}, "ground_state": {"method": "r²SCAN+rVV10", "program": "dft", "energy_above_hull_meV_per_atom": 0, "magnetic_order": "none"}, "notes_on_the_results": {"notes": ["The conductivity isn't settled, since the calculation gives its phonons a mean width of 13.8% of their frequencies, which is too wide for the method, whose limit is 8%. That width may be the method's error, since the crystal has stiff bonds, with phonons up to 1316 cm⁻¹, and where such bonds swing, as in a molecular ion, this method can overstate four-phonon scattering. Without four-phonon scattering, whose calculated rates are unsure once they are so high, the mean width would be 4.0%. The fitted force constants give no imaginary phonon.", "Much of the heat would pass by tunnelling between modes, which this method overestimates in a crystal of weakly bound layers, chains or molecules. The solution itself came to 1.06 W/(m K), as a mean over directions. That and the figures below may be far off, and count as no values. In our tests, crystals that were too anharmonic mostly came out at 0.4 to 0.9 times their measured conductivities, but CuI at 4 times. The force constants were fitted to the forces in 128 randomly displaced supercells, with Born charges found by perturbation theory with r²SCAN.", "By direction, the solution came to 1.18 W/(m K) along a, 1.23 along b and 0.77 along c. The lowest isn't settled, since much of it is tunnelling between modes, which this method overestimates across weakly bound layers or chains.", "The heat capacity is 2.55 MJ/(m³ K). In displacements as large as classical thermal motion's, the cubic forces are 15% of the harmonic ones. The strongest bonds set that figure, which says little of a loosely held atom. Over all the modes, most of which carry little heat, the phonons' widths are on average 13.8% of their frequencies, and would be 4.0% without four-phonon scattering. Four-phonon collisions make 52% of the scattering of those that carry the heat.", "Half of the heat is carried by phonons below 116 cm⁻¹, and nine tenths below 499, in a spectrum that reaches 1316 and whose widest gap runs from 581 to 795. Half is carried by free paths of over 0.91 nm, in modes that hold 8.2% of the heat capacity. Half is carried by phonons that are faster than 2.1 km/s, and half by those that live longer than 0.47 ps. These medians follow whichever modes still carry the heat, so more scattering can raise them.", "By frequency, in steps of 100 cm⁻¹ from zero, the shares of the heat are 42, 30, 0, 18, 0, 4, 0, 0, 0 and 1%, with 5% above 1000. By branch, counted from the lowest at each wavevector, the first 6 carry 17, 7, 6, 7, 8 and 11%, and the other 27 together 44%.", "These are the 8 modes with the largest shares of the heat on this mesh of 810 wavevectors, each with its number of equivalent wavevectors, its frequency, speed and lifetime, and their joint share: branch 1 at q = (0, 1/9, 1/9), ×4, 24 cm⁻¹, 3.1 km/s, 4.7 ps, 2.1%; branch 1 at q = (0, 1/9, 0), ×2, 18 cm⁻¹, 2.5 km/s, 9.9 ps, 1.8%; branch 1 at q = (1/5, 1/9, 0), ×4, 28 cm⁻¹, 3.2 km/s, 2.6 ps, 1.3%; branch 1 at q = (1/5, 0, −1/9), ×2, 25 cm⁻¹, 3.9 km/s, 3.4 ps, 1.3%; branch 1 at q = (1/5, 1/9, 1/9), ×4, 36 cm⁻¹, 3.3 km/s, 2.6 ps, 1.2%; branch 6 at q = (1/5, 2/9, 0), ×4, 100 cm⁻¹, 4.9 km/s, 1.0 ps, 0.9%; branch 2 at q = (0, 0, 1/9), ×2, 21 cm⁻¹, 3.8 km/s, 2.4 ps, 0.9%; branch 1 at q = (0, 0, 1/9), ×2, 18 cm⁻¹, 2.7 km/s, 4.5 ps, 0.8%. The modes nearest Γ also stand for the longer waves that the mesh misses, so their shares, and those of the lowest frequencies, depend on the mesh. The four-phonon rates are sampled at random, so the lifetime and share of a mode that is scattered mostly that way can be far off.", "It would be 117% higher without four-phonon scattering, 2% higher with one isotope of each element, and 1% lower by relaxation times, which treat every collision as resisting the flow. The rise without four-phonon scattering is more than those collisions' share suggests, partly since it rests on modes with little other scattering, which are sampled coarsely. Tunnelling between modes gives 47% of it, or 0.49 W/(m K), which is left out of the shares of the heat above. Our own correction for the longest sound waves, which phono3py's mesh samples poorly, gives 3% of the conductivity. In grains of 100 nm, whose walls scatter every phonon, it is 1.04 W/(m K), or 98% as much. That includes 0.49 W/(m K) of tunnelling, which was calculated again with the walls' scattering added to the modes' widths. Of the heat in those grains, tunnelling aside, half is carried below 118 cm⁻¹ and nine tenths below 504, and the lowest three branches carry 30%. Tunnelling isn't calculated again for the mean values without four-phonon scattering and with one isotope of each element, but is held at 0.49 W/(m K).", "By the fitted force constants, the lowest optical mode at Γ is 42 cm⁻¹, with 97% of its kinetic energy on F (69% on F3 and 23% on F1); and the lowest mode of the waves that double the cell, at q = (1, 0, 1/2), is 38 cm⁻¹, with 88% of its kinetic energy on F (41% on F2 and 35% on F3). Under 40 cm⁻¹ the fit can be off by tens of cm⁻¹, and can hide a weak instability. A mode can be low because its atoms are heavy, so these shares needn't show which atom is held most loosely.", "At 300 K its phonons are strongly damped. Heat then also shifts their frequencies, which is left out, and can change the value by a third or more. The widths and the four-phonon share may be too high, and the conductivity too low, since the crystal has stiff bonds, with phonons up to 1316 cm⁻¹, and where such bonds swing, as in a molecular ion, this method can overstate four-phonon scattering.", "A separate calculation of its harmonic spectrum, by frozen waves, found no imaginary mode at its own wavevectors."]}, "run_times": {"this_property": ["Drawing of randomly displaced supercells: 2 s on 4 vCPUs (AMD EPYC).", "r²SCAN+rVV10 single point, 86 runs: from 5 s (33 atoms, 16 k-points) to 12 s (55 atoms, 6 k-points) on 16 vCPUs, summing to 11 min.", "r²SCAN+rVV10 single point, 46 runs: from 10 s (33 atoms, 2×2×2 k-mesh) to 17 s (44 atoms, 2×2×2 k-mesh) on 4 vCPUs (AMD EPYC), summing to 10 min.", "r²SCAN DFPT permittivity and Born charges with their ground state (11 atoms, 72 k-points, further k-points of its own for the field's response): 6 s on 16 vCPUs (AMD EPYC).", "phono3py and FourPhonon, phonon Boltzmann transport with three-phonon scattering and randomly sampled four-phonon processes, after a fit of force constants to given forces (11 atoms, 810 three-phonon q-points): 5.3 min on 16 vCPUs (AMD EPYC).", "Together these used 4.9 vCPU-hours."]}}